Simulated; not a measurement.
{"formula": "ZnSe", "space_group": "F-43m", "property": "a dopant's or impurity's charge states, levels and formation energy", "of": {"defect": "Sr on Zn's site"}, "series": ["Guests on Zn's site in ZnSe (F-43m)", "Sr on Zn's site in different crystals"], "results": {"r²SCAN": {"method": {"name": "r²SCAN supercell at one k-point, searched from several starting structures in PBEsol, corrected for its size, and set against HSE06's band edges, with the energies of the states that are stable or nearly so from a larger supercell of 128 atoms", "program": "VASP 6.6.1 for the supercells and the alignment of the band edges, and our DFT code for the host's permittivities, gap in HSE06 and competing phases, with our own scripts for the search, the relaxations and the size correction", "known_error": "As it's run here, against 16 measured levels of s and p elements on a site (12 in Si or Ge), this method was 0.09 eV off on average, or 7% of the gap (34% at worst), where guessing mid-gap is 31% off. That passed our mark. It gave no value for 2 more. The tests of the method as it's run here weren't blind: the calculation, and our rules for which values count, were refined after results on those cases had been seen, though nothing was fitted to them. Formation energies were checked only for 8 interstitial 3d metals in Si, and were 0.43 eV (16%) from measured ones on average, and mostly too low.", "formation_energies": "They are VASP's, all raised by 0.01 eV, which is our DFT code's difference from it on single points at a charge of 0, each with its own elements. That is because VASP's PAW files here are lighter."}, "values": {"host_band_gap_in_HSE06_eV": 2.42, "stable_charges": [0], "further_charges_may_be_stable": true, "transition_levels": [], "formation_energy_with_fermi_level_at_valence_band_top_eV": {"0": 1.83}, "formation_energy_with_fermi_level_in_mid_gap_eV": 1.83, "growth_for_these_energies": {"favours_the_defect": "most", "chemical_potentials_from_elements_at_0_K_eV": {"Sr": -3.01, "Zn": 0.0}, "in_equilibrium_with": ["solid SrSe from the Materials Project"]}}, "bader_charges": {"method": "Bader's partition of r²SCAN's density in our DFT code, on VASP's structures and spins, in units of e. They are usually much smaller than formal charges.", "by_the_cell's_charge": {"0": {"guest": 1.47, "atom_that_it_replaces": 0.84, "nearest_neighbours": [{"element": "Se", "count": 4, "mean_charge": -0.99, "in_the_perfect_crystal": -0.84}]}}}, "second_code": {"method": "Our DFT code repeated the stable states in r²SCAN as single points on VASP's structures and spins, with its own PAW files and its own energies of the elements. It then searched each for a lower electronic state, with the spin free and the atoms held. The structures, the band edges, any change in a larger supercell and any hydrogen-like estimate are taken from the first calculation, so those aren't checked. For a localised carrier only the closed shell at its structure was repeated, since its energy is taken from that.", "formation_energy_from_the_elements_in_mid_gap": {"VASP_eV": -1.19, "dft_eV": -1.18, "difference_as_percent": 1.2}, "search_by_charge": {"0": "It found no state more than 0.05 eV lower."}}}, "HSE06": {"method": {"name": "HSE06 supercell at one k-point, with the atoms relaxed from where r²SCAN left them after a search in PBEsol, and corrected for its size, with r²SCAN's changes of energy in a larger supercell of 128 atoms", "program": "Our DFT code, after the semilocal runs in VASP 6.6.1, with our own scripts for the search, the relaxations and the size correction", "known_error": "As it's run here, against 18 measured levels of s and p elements on a site (13 in Si or Ge), this method was 0.08 eV off on average, or 9% of the gap (36% at worst), and mostly too high, where guessing mid-gap is 32% off. That passed our mark. The tests of the method as it's run here weren't blind: the calculation, and our rules for which values count, were refined after results on those cases had been seen, though nothing was fitted to them."}, "values": {"host_band_gap_eV": 2.42, "stable_charges": [0], "transition_levels": [{"charges": "+1/0", "below_conduction_band_eV": 2.23}], "capture_of_a_carrier": {"captures": "electron", "zero_phonon_line_eV": 2.23, "relaxation_energy_eV": 0.63, "mean_phonon_energy_meV": 18, "huang_rhys_factor": null, "classical_barrier_to_nonradiative_capture_eV": 1.03, "emission_peak_if_radiative_eV": 1.6, "emission_width_at_300_K_eV": 0.43}}}, "DD-RSH-CAM": {"method": {"name": "DD-RSH-CAM supercell at one k-point, with the atoms relaxed from where r²SCAN left them after a search in PBEsol, and corrected for its size, with r²SCAN's changes of energy in a larger supercell of 128 atoms", "program": "Our DFT code, after the semilocal runs in VASP 6.6.1, with our own scripts for the search, the relaxations and the size correction", "known_error": "As it's run here, against 16 measured levels of s and p elements on a site (13 in Si or Ge), this method was 0.10 eV off on average, or 10% of the gap (42% at worst), and mostly too high, where guessing mid-gap is 31% off. That passed our mark. It gave no value for 2 more. The tests of the method as it's run here weren't blind: the calculation, and our rules for which values count, were refined after results on those cases had been seen, though nothing was fitted to them."}, "values": {"host_band_gap_eV": 3.08, "stable_charges": [0], "transition_levels": [{"charges": "+1/0", "below_conduction_band_eV": 2.53}], "capture_of_a_carrier": {"captures": "electron", "zero_phonon_line_eV": 2.53, "relaxation_energy_eV": 0.66, "mean_phonon_energy_meV": 18, "huang_rhys_factor": null, "classical_barrier_to_nonradiative_capture_eV": 1.33, "emission_peak_if_radiative_eV": 1.87, "emission_width_at_300_K_eV": 0.44}}}}, "formation_energy_from_the_elements_in_mid_gap": {"about": "The guest comes from its element at 0 K, and any atom that it replaces returns to its own, so no compound limits their chemical potentials. The Fermi level is in the middle of HSE06's gap, and each method has its own lowest charge there. The elements have r²SCAN's structures and magnetic orders in each method, but for weak moments and moves worth under 0.05 eV, and any change that r²SCAN found in a larger supercell is added in each. Unless it's noted otherwise, the r²SCAN and rev-vdW-DF2 values are VASP's, shifted by our DFT code's difference from it on single points in r²SCAN. The HSE06 value comes from the same code and supercells as its levels, with no dispersion forces. The rev-vdW-DF2 value comes from single points in VASP on r²SCAN's structures and spins, at each charge within 0.5 eV of the lowest in r²SCAN. HSE06's and rev-vdW-DF2's formation energies haven't been checked against measurements.", "r²SCAN": {"program": "VASP, shifted towards our DFT code", "charge": 0, "energy_eV": -1.18}, "HSE06": {"program": "our DFT code", "charge": 0, "energy_eV": -0.9, "by_charge_with_fermi_level_at_valence_band_top_eV": {"0": -0.9}}, "rev-vdW-DF2": {"program": "VASP, shifted towards our DFT code", "charge": 0, "energy_eV": -0.98}}, "explaining_quantities": {"about": "These are for the first supercell, and the charges that came out stable, except those whose energy is only an estimate. Each functional relaxes from the last one's structure, and stops once it's predicted to gain under 8 meV more (16 in r²SCAN, after its first step), so distances may be a few hundredths of an Å off its own minimum, or still the last one's. One k-point can split bonds that should be equal, by as much as 6% for a soft centre in a narrow gap, and so a splitting of that size doesn't show a real distortion. A guest's move off its site may be false too. Orbitals are Kohn–Sham ones at the supercell's one k-point, which misses the band edges, and count from that functional's own valence-band top with no correction for the cell's charge, so they aren't transition levels. The nearest atoms needn't all be bonded.", "host_band_edges_on_r²SCAN's_structure_with_the_mean_potentials_aligned": {"r²SCAN": {"valence_band_top_eV": 0.0, "conduction_band_bottom_eV": 1.86}, "HSE06": {"valence_band_top_eV": -0.34, "conduction_band_bottom_eV": 2.08}}, "host_static_permittivity_in_r²SCAN_principal_values": [9.5, 9.5, 9.5], "r²SCAN": {"moments_and_shares": "within VASP's atomic spheres", "nearest_atoms_of_the_replaced_atom_Å": {"Se": [2.45, 2.45, 2.46, 2.46]}, "by_charge": {"+1": {"is_settled": false, "nearest_atoms_Å": {"Se": [2.83, 2.84, 2.96, 2.97]}, "guest_off_its_site_Å": 0.91, "largest_move_of_a_host_atom_Å": 0.77, "percent_of_the_trapped_carrier_on_the_guest": 6}, "0": {"no_atom_moved_in_this_functional": true, "nearest_atoms_Å": {"Se": [2.81, 2.81, 2.84, 2.85]}, "guest_off_its_site_Å": 0.11, "largest_move_of_a_host_atom_Å": 0.42, "the_cell's_moment_μB": 0, "highest_filled_orbital": {"eV": -0.04, "percent_on_the_guest": 3}, "lowest_empty_orbital": {"eV": 2.92, "percent_on_the_guest": 0}}}}, "HSE06": {"moments_and_shares": "Hirshfeld's and Voronoi's, in our DFT code", "nearest_atoms_of_the_replaced_atom_Å": {"Se": [2.45, 2.45, 2.46, 2.46]}, "by_charge": {"+1": {"nearest_atoms_Å": {"Se": [2.84, 2.85, 2.94, 2.95]}, "guest_off_its_site_Å": 0.91, "largest_move_of_a_host_atom_Å": 0.78, "moment_on_the_guest_μB": 0.06, "highest_filled_orbital": {"eV": -0.04, "percent_on_the_guest": 2}, "lowest_empty_orbital": {"eV": 0.95, "percent_on_the_guest": 5}}, "0": {"nearest_atoms_Å": {"Se": [2.79, 2.79, 2.81, 2.81]}, "guest_off_its_site_Å": 0.12, "largest_move_of_a_host_atom_Å": 0.41, "the_cell's_moment_μB": 0, "highest_filled_orbital": {"eV": -0.09, "percent_on_the_guest": 2}, "lowest_empty_orbital": {"eV": 3.54}}}}, "DD-RSH-CAM": {"moments_and_shares": "Hirshfeld's and Voronoi's, in our DFT code", "nearest_atoms_of_the_replaced_atom_Å": {"Se": [2.45, 2.45, 2.46, 2.46]}, "by_charge": {"+1": {"nearest_atoms_Å": {"Se": [2.85, 2.85, 2.94, 2.95, 3.53, 3.56]}, "guest_off_its_site_Å": 1.01, "largest_move_of_a_host_atom_Å": 0.81, "moment_on_the_guest_μB": 0.06, "highest_filled_orbital": {"eV": 0.02, "percent_on_the_guest": 3}, "lowest_empty_orbital": {"eV": 1.52, "percent_on_the_guest": 5}}, "0": {"nearest_atoms_Å": {"Se": [2.79, 2.79, 2.82, 2.83]}, "guest_off_its_site_Å": 0.13, "largest_move_of_a_host_atom_Å": 0.41, "the_cell's_moment_μB": 0, "highest_filled_orbital": {"eV": -0.07, "percent_on_the_guest": 3}, "lowest_empty_orbital": {"eV": 4.19}}}}}, "structure": {"host": {"relaxed_in": "r²SCAN", "relaxed_by": "our DFT code", "cell": {"a": 5.667}, "sites": [["Zn", "4a", 0, 0, 0], ["Se", "4c", 0.25, 0.25, 0.25]], "starting_structure": "a measured one from the Crystallography Open Database"}, "defect_in_r²SCAN": {"supercell_vectors_Å": [[-8.5, 0.0, 8.5], [0.0, 8.5, 8.5], [-8.5, 8.5, 0.0]], "the_16_nearest_atoms_from_the_guest_by_charge_Å": {"+1, not settled": [["Se", 1.91, -0.75, -1.95], ["Se", -1.96, -0.76, 1.92], ["Se", 1.36, 2.24, 1.36], ["Se", -1.39, 2.22, -1.39], ["Zn", 3.02, -1.97, -0.09], ["Zn", -0.09, -1.97, 3.03], ["Zn", 0.05, -1.96, -3.06], ["Zn", -3.07, -1.96, 0.05], ["Se", 1.34, -3.14, 1.34], ["Se", -1.38, -3.13, -1.38], ["Zn", 2.8, 0.94, 2.8], ["Zn", -2.84, 0.94, -2.84], ["Zn", 2.94, 1.19, -2.98], ["Zn", -2.99, 1.19, 2.94], ["Se", 1.37, -0.48, 4.25], ["Se", 4.25, -0.48, 1.37]], "0": [["Se", -1.67, -1.55, 1.64], ["Se", 1.65, -1.53, -1.68], ["Se", 1.6, 1.73, 1.58], ["Se", -1.6, 1.71, -1.61], ["Zn", 0.0, -2.78, 2.87], ["Zn", 2.88, -2.77, -0.02], ["Zn", -2.9, -2.78, -0.03], ["Zn", -0.01, -2.77, -2.91], ["Zn", 2.87, 0.11, 2.85], ["Zn", -2.89, 0.13, 2.86], ["Zn", -2.87, 0.11, -2.89], ["Zn", 2.88, 0.13, -2.91], ["Zn", -0.02, 2.99, 2.84], ["Zn", 2.86, 2.98, -0.04], ["Zn", -2.87, 2.98, -0.01], ["Zn", 0.01, 2.98, -2.88]]}}}, "notes": {"on all the methods": ["Charges from +2 to −2 were calculated, in a supercell of 54 atoms whose images lie 12.0 Å apart. There, at one mean-value k-point, away from Γ, VASP relaxed 37 defect structures with PBEsol, and then, with r²SCAN, the best at each charge that the defect held. A relaxation stops, often at its first step in the second functional, once it is predicted to gain under 4 meV more in the first or 8 meV in the second (16 after its first step), and that gain is counted. One that runs out of steps may have up to 50 meV left. The size correction (after Kumagai and Oba) uses a static permittivity of 9.5. Of the structures in PBEsol, 16 began from random distortions, at charges of +1 and 0, and two of these came to no usable end. Where PBEsol left other forms near the best there, the lowest few were relaxed in r²SCAN too. Last, four in PBEsol began from the best structure of a nearby charge. That stage found no clearly lower state that is counted.", "An electron that might trap itself beside it wasn't sought.", "Only the nearest neighbours are listed, so longer bonds may be left out.", "Every value leaves out spin–orbit coupling, which in r²SCAN narrows the host's gap by 0.12 eV (7%).", "The host was relaxed with its symmetry kept. On a coarser k-mesh that both codes took, VASP's gap with the supercell's PAW files differs from our DFT code's in HSE06 by −0.020 eV (−0.8%), and in DD-RSH-CAM by −0.033 eV (−1.1%).", "DD-RSH-CAM's share of exact exchange comes from the electronic permittivity in r²SCAN, and wasn't made self-consistent. Fitted to the screening in the random-phase approximation on r²SCAN's bands, its inverse range is 1.23 Å⁻¹.", "The search can still miss a lower structure. In 91 settled defects of a random sample, twelve further random starting structures at each charge that they held lowered the least energy at some Fermi level by over 0.1 eV in 11, in r²SCAN's first supercell. The median of those falls was 0.4 eV (17% of the gap), and the largest 1.9 eV. Counting unstable charges too, 27 of 424 states fell by over 0.1 eV. This record's values include no such further random structures.", "To scale any error here, 0.1 eV is 4.1% of this crystal's gap in HSE06. The tests and other runs of ours that the methods' notes cite mostly used earlier builds of the programs."], "on r²SCAN": ["Aligned by the mean electrostatic potential, HSE06's valence-band top lies 0.34 eV below r²SCAN's, and its conduction-band bottom 0.22 eV above r²SCAN's, whose gap is 1.86 eV with the supercell's settings. Unless it is said below, a deep level stays put while those edges move, so its depth changes by that edge's shift.", "With r²SCAN, VASP also relaxed the states that are stable or nearly so in a larger supercell, of 128 atoms whose images lie 16.0 Å apart, and corrected them likewise. That changed their energies by −0.19 eV at 0. One more state was run in that cell, but at a charge of +1, a carrier that was held in the first cell didn't stay localised there by our test, which can be too strict, so its energy is less sure. In the larger cell the trapped hole kept 14% of its orbital on its leading atom, against 28% in the first. So it isn't settled that the hole traps itself, and its trapped structure may come from the first cell's small size. The results include those changes, while the structures and the relaxation that follows a capture are the first cell's. Any other charge takes the change of the nearest one that was repeated. Counting from the valence-band top, the first cell alone gave (+1/0) at 0.43 eV. Not all of that is settled. A still larger cell might move the formation energy by up to as much again, either way.", "At a charge of 0, it has 4 Se at 2.81 to 2.85 Å, where Zn had 4 Se at 2.45 Å. At a charge of +1 the defect has the localised hole. It is shared by two Se, which close from 3.67 to 3.28 Å and hold 28% and 23% of its orbital. Farther out, one Sr at 6.14 Å moves most, by 0.81 Å.", "The following capture's numbers are only for information, and aren't settled, since the energy of one of its two charges isn't. At a charge of +1 the defect can capture an electron from the conduction-band bottom, which frees 1.99 eV. The atoms then move, by 12.6 amu^½ Å in mass-weighted distance, and give 0.60 eV to phonons, so the emission peaks at 1.39 eV. Of that relaxation, 0.10 eV is the correction for the cell's size, mostly for the ions' polarisation beyond it. The motion and its forces are only those within the cell. By the forces that set off that motion, the phonons' mean energy is 17 meV, and so the Huang–Rhys factor is 36. That makes the band 0.24 eV wide at half its height in the cold, and 0.42 eV at 300 K. The two states' parabolas cross 0.80 eV up, which is the classical barrier to capture without light. Any error in HSE06's gap passes into these energies.", "At a charge of +1 the hole was trapped only in the first supercell, so it may be shallow, and that charge's energy and levels aren't settled. Whether a charge more positive than 0 is stable isn't known, since that turns on an energy that this method can't give.", "These numbers aren't settled, and are only for information. With the Fermi level at the valence-band top, the formation energy came out at 2.34 eV at a charge of +2 and 1.40 eV at +1. A localised carrier's energy is from an orbital of the distorted cell without it, and moves with its band edge from r²SCAN to HSE06. Counted from the valence-band top, the runs put the level (+1/0) at 0.43 eV.", "The supercell's shape and volume were held, and the strain around this Sr reaches its images, so the formation energies may be too high or too low.", "HSE06 often makes so wide a gap too narrow, by a few tenths of an eV or, in the widest, by over 2 eV, so levels may lie further from one edge or both than is given, and one just inside the true gap may be missed. The edges' error also passes into the formation energies of charged states, and of those with a shallow or localised carrier.", "The chemical potentials rest on energies at 0 K in r²SCAN, by our DFT code, of the elements, the host and any competing phases, each relaxed within its symmetry and searched for lower magnetic states in small cells. Those phases were picked from lists of known and predicted crystals by earlier calculations and learned potentials' estimates, so one may have been missed. Unmeasured cells that seem to be only the host with a little of the guest weren't counted.", "The formation energy depends only on the difference between the two chemical potentials, and other pairs may give the same."], "on HSE06": ["Our DFT code then relaxed the perfect cell and four of the defect's structures in HSE06, on the same lattice. The perfect cell's atoms hardly moved. The valence-band top is the perfect cell's highest level, moved by HSE06's step from its k-point to the true top, and the gap of 2.4 eV is HSE06's by our DFT code.", "At each structure's end our DFT code searched for a lower electronic state, with the net spin free. The atoms were held in that search, so it can miss a state that is lower only once they have moved. For the states that count it found none more than 0.03 eV lower.", "With r²SCAN, VASP also relaxed the states that are stable or nearly so in a larger supercell, of 128 atoms whose images lie 16.0 Å apart, and corrected them likewise. That changed their energies by −0.19 eV at 0. One more state was run in that cell, but at a charge of +1, a carrier that was held in the first cell didn't stay localised there by our test, which can be too strict, so its energy is less sure. HSE06 wasn't run in that cell, and its energies at those charges are given the same changes. Any other charge takes the change of the nearest one that was repeated.", "As the Fermi level rises through the gap, the defect's charge goes from +1 to 0. (+1/0) lies 0.19 eV above the valence-band top and 2.23 eV below the conduction-band bottom. No negative state was found to be stable in the gap.", "Counting from the valence-band top, the study from r²SCAN's energies, in the same gap, has (+1/0) at 0.43 eV. That study's energy at a charge of +1 isn't plain r²SCAN's, whose self-interaction tends to spread a carrier. The trapped hole's energy is taken from its orbital, as calculated in the same structure without that carrier. Not all of that study's levels are settled.", "At a charge of 0, it has 4 Se at 2.80 Å, where Zn had 4 Se at 2.45 Å. At a charge of +1, with one unpaired electron and 77% of the atoms' spin on three Se, it has 4 Se at 2.84 to 2.95 Å, where Zn had 4 Se at 2.45 Å, and lies 0.9 Å off the site, and 2 Se atoms have moved 0.8 Å away from the defect's site.", "At a charge of +2 it can rearrange, but the best such structure that was found misses being stable by 0.58 eV where it comes nearest: it has 7 Se at 2.83 to 3.39 Å and 3 Zn at 3.19 to 3.28 Å, where Zn had 4 Se at 2.45 Å, and lies 1.6 Å off the site, and 2 Se atoms have moved 0.9 to 1.0 Å off their sites, and two Se have formed a bond of 2.37 Å.", "The defect's own relaxation in HSE06 gained 0.02 eV at +2, 0.07 eV at +1 and 0.00 eV at 0. With self-interaction taken out, the study in r²SCAN traps a hole 0.43 eV from the valence-band top, at a charge of +1. Methods can differ by half an eV or more on such a carrier, even on one structure.", "At a charge of +1 the defect can capture an electron from the conduction-band bottom, which frees 2.23 eV. The atoms then move, by 12.7 amu^½ Å in mass-weighted distance, and give 0.63 eV to phonons, so the emission peaks at 1.60 eV. Of that relaxation, 0.06 eV is the correction for the cell's size, mostly for the ions' polarisation beyond it. The motion and its forces are only those within the cell. By the forces that set off that motion, the phonons' mean energy is 18 meV. That makes the band 0.25 eV wide at half its height in the cold, and 0.43 eV at 300 K. The two states' parabolas cross 1.0 eV up, which is the classical barrier to capture without light. Any error in HSE06's gap passes into these energies. Stiff modes rule the phonons' mean energy, and far softer ones the atoms' motion, so that Huang–Rhys factor can't be trusted. This hybrid's light, as it's calculated here, wasn't checked against measurement. In r²SCAN a carrier at a charge of +1 didn't stay localised in the larger supercell. The hybrid wasn't run there, so the first cell's small size may be what holds its own, and this capture's numbers are less sure.", "HSE06 often makes so wide a gap too narrow, by a few tenths of an eV or, in the widest, by over 2 eV, so levels may lie further from one edge or both than is given, and one just inside the true gap may be missed.", "The search can miss holes that are trapped on separate anions, and the hybrid was given a further start for them only where its notes say so, on one choice of atoms. So a state with several holes may lie lower than any here, by some tenths of an eV or more, which would move or add levels on the valence band's side."], "on DD-RSH-CAM": ["Our DFT code then relaxed the perfect cell and four of the defect's structures in DD-RSH-CAM, on the same lattice. The perfect cell's atoms hardly moved. The valence-band top is the perfect cell's highest level, moved by DD-RSH-CAM's step from its k-point to the true top, and the gap of 3.1 eV is DD-RSH-CAM's by our DFT code. DD-RSH-CAM's share of exact exchange falls from 100% at short range to 16% at long range, which is the inverse of the crystal's electronic permittivity, and is half way between at 0.4 Å.", "At each structure's end our DFT code searched for a lower electronic state, with the net spin free. The atoms were held in that search, so it can miss a state that is lower only once they have moved. For the states that count it found none more than 0.03 eV lower.", "With r²SCAN, VASP also relaxed the states that are stable or nearly so in a larger supercell, of 128 atoms whose images lie 16.0 Å apart, and corrected them likewise. That changed their energies by −0.19 eV at 0. One more state was run in that cell, but at a charge of +1, a carrier that was held in the first cell didn't stay localised there by our test, which can be too strict, so its energy is less sure. DD-RSH-CAM wasn't run in that cell, and its energies at those charges are given the same changes. Any other charge takes the change of the nearest one that was repeated.", "As the Fermi level rises through the gap, the defect's charge goes from +1 to 0. (+1/0) lies 0.55 eV above the valence-band top and 2.53 eV below the conduction-band bottom. No negative state was found to be stable in the gap.", "Counting from the valence-band top, the study from r²SCAN's energies, in HSE06's gap of 2.4 eV, has (+1/0) at 0.43 eV. That puts (+1/0) 1.99 eV below HSE06's conduction-band bottom. That study's energy at a charge of +1 isn't plain r²SCAN's, whose self-interaction tends to spread a carrier. The trapped hole's energy is taken from its orbital, as calculated in the same structure without that carrier. Not all of that study's levels are settled.", "At a charge of 0, it has 4 Se at 2.79 to 2.83 Å, where Zn had 4 Se at 2.45 Å. At a charge of +1, with one unpaired electron and 81% of the atoms' spin on three Se, it has 4 Se at 2.85 to 2.95 Å, where Zn had 4 Se at 2.45 Å, and lies 1.0 Å off the site, and 2 Se atoms have moved 0.8 Å away from the defect's site.", "At a charge of +2 it can rearrange, but the best such structure that was found misses being stable by 0.36 eV where it comes nearest: it has 7 Se at 2.81 to 3.36 Å and 3 Zn at 3.19 to 3.30 Å, where Zn had 4 Se at 2.45 Å, and lies 1.6 Å off the site, and 2 Se atoms have moved 0.9 to 1.0 Å off their sites, and two Se have formed a bond of 2.39 Å.", "The defect's own relaxation in DD-RSH-CAM gained 0.05 eV at +2, 0.14 eV at +1 and 0.01 eV at 0. With self-interaction taken out, the study in r²SCAN traps a hole 0.43 eV from the valence-band top, at a charge of +1. Methods can differ by half an eV or more on such a carrier, even on one structure.", "At a charge of +1 the defect can capture an electron from the conduction-band bottom, which frees 2.53 eV. The atoms then move, by 14.4 amu^½ Å in mass-weighted distance, and give 0.66 eV to phonons, so the emission peaks at 1.87 eV. Of that relaxation, 0.06 eV is the correction for the cell's size, mostly for the ions' polarisation beyond it. The motion and its forces are only those within the cell. By the forces that set off that motion, the phonons' mean energy is 18 meV. That makes the band 0.25 eV wide at half its height in the cold, and 0.44 eV at 300 K. The two states' parabolas cross 1.3 eV up, which is the classical barrier to capture without light. Any error in DD-RSH-CAM's gap passes into these energies. Stiff modes rule the phonons' mean energy, and far softer ones the atoms' motion, so that Huang–Rhys factor can't be trusted. This hybrid's light, as it's calculated here, wasn't checked against measurement. In r²SCAN a carrier at a charge of +1 didn't stay localised in the larger supercell. The hybrid wasn't run there, so the first cell's small size may be what holds its own, and this capture's numbers are less sure.", "The search can miss holes that are trapped on separate anions, and the hybrid was given a further start for them only where its notes say so, on one choice of atoms. So a state with several holes may lie lower than any here, by some tenths of an eV or more, which would move or add levels on the valence band's side."]}, "run_times": ["HSE06 single point, with a search for lower states, in our DFT code, 2 runs (54 atoms): 141 to 165 s each on 8 vCPUs (AMD EPYC, Intel Xeon).", "HSE06 relaxation, with a search for lower states, in our DFT code, 5 runs (54 atoms): 67 to 636 s each on 8 vCPUs (AMD EPYC, Intel Xeon).", "HSE06 band edges of the host in our DFT code (2 atoms): 4 s on 16 vCPUs (AMD EPYC).", "DD-RSH-CAM single point, with a search for lower states, in our DFT code, 2 runs (54 atoms): 124 to 207 s each on 8 vCPUs (AMD EPYC, Intel Xeon).", "DD-RSH-CAM relaxation, with a search for lower states, in our DFT code, 6 runs (54 atoms): 143 to 920 s each on 8 vCPUs (AMD EPYC, Intel Xeon).", "DD-RSH-CAM band edges of the host in our DFT code (2 atoms): 8 s on 16 vCPUs (AMD EPYC).", "HSE06 single point of a reference in our DFT code, 2 runs (1 to 2 atoms): 14 to 15 s each on 8 vCPUs (AMD EPYC, Intel Xeon).", "r²SCAN single point, with a search for lower states, in our DFT code, 3 runs (54 atoms): 35 to 129 s each on 8 vCPUs (AMD EPYC, Intel Xeon).", "r²SCAN single point of a reference in our DFT code, 2 runs (1 to 2 atoms): 3 to 4 s each on 8 vCPUs (AMD EPYC)."]}